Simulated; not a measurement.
{"formula": "RbLiCrO4", "space_group": "P6_3", "property": "piezoelectric response", "method": {"name": "r²SCAN, from the Berry phases and stresses of strained cells, the Born charges and the vibrations at Γ, at 0 K", "program": "dft", "known_error": "In our tests of r²SCAN on three crystals like wurtzite, d₃₃ was 2 to 20% from the measured one, and a soft crystal's coefficients, or those whose electrons' and atoms' parts largely cancel, can be much further off."}, "notes": ["The coefficients are the independent ones of one domain, in Voigt's notation, with x along a and y in the plane of a and b. e is for a held strain, and d for a free crystal. Both change sign in the inverted crystal.", "The remaining notes are on the crystal's structure and ground state.", "In a chromate or an alkali metal's vanadate, the gap in r²SCAN can be too wide, as four were by 15 to 23% in our tests."], "values": {"largest_longitudinal_e_C_per_m2": 0.23, "largest_longitudinal_d_pC_per_N": 6.3, "largest_shear_d_pC_per_N": 9.2, "size_of_hydrostatic_d_pC_per_N": 2.6, "largest_longitudinal_g_mV_m_per_N": 117, "largest_thickness_coupling_k2_percent": 1.5, "largest_shear_thickness_coupling_k2_percent": 2.9, "largest_clamped_film_e31f_C_per_m2": 0.24, "largest_harvesting_figure_GPa": 1.1, "e_C_per_m2": {"e14": -0.02, "e15": 0.09, "e31": 0.17, "e33": -0.23}, "d_pC_per_N": {"d14": -1.1, "d15": 4.2, "d31": 4.4, "d33": -6.3}, "elastic_constants_GPa": {"C11": 46.4, "C12": 22.9, "C13": 22.6, "C33": 68.4, "C44": 21.0}}, "structure": {"cell": {"a": 5.363, "c": 9.194}, "sites": [["Rb", "2a", 0, 0, 0], ["Li", "2b", "1/3", "2/3", 0.1846], ["Cr", "2b", "1/3", "2/3", 0.7965], ["O", "2b", "1/3", "2/3", 0.9751], ["O", "6c", 0.0371, 0.384, 0.7396]], "relaxed_in": "r²SCAN", "starting_structure": "a calculated one from the Materials Project"}, "ground_state": {"method": "r²SCAN", "program": "dft", "energy_above_hull_meV_per_atom": 0, "magnetic_order": "none"}, "notes_on_the_results": {"notes": ["The longitudinal e is largest in size along c, at −0.23 C/m². Of that, −0.39 comes from the electrons with the atoms held, and +0.16 from the atoms' shifts, to which the vibration at 929 cm⁻¹ (92% O, by kinetic energy) gives +0.31.", "A plate's most nearly longitudinal thickness vibration has a coupling k² of up to 1.5%, with the plate's normal along c. Along it, the static permittivity with the cell held is 5.7, and the stiffness against stretching is 68 GPa. A shear thickness vibration's k² is up to 2.9%, with the normal along any direction 38° from c. Its motion is along (x, y, z) = (0.83, −0.19, −0.53) if the normal lies between x and z, with an e of 0.16 C/m² in size and a stiffness at zero field of 17.1 GPa. The static permittivity along that normal is 5.7.", "In a film that its substrate holds in the plane, the transverse coefficient e₃₁,f, which is the charge on its faces for a stretch in the plane, is up to 0.24 C/m² in size, with the film's normal along c. With that normal, e₃₁,f is +0.24 C/m² for any stretch in the plane. Of the +0.24, +0.32 comes from the electrons with the atoms held, and −0.08 from the atoms' shifts, to which the vibration at 915 cm⁻¹ (75% O and 25% Cr, by kinetic energy) gives −0.42. The harvesting figure e₃₁,f²/ε is up to 1.1 GPa, with the normal along c, where the film's relative permittivity is 5.8.", "In size, the largest longitudinal d is 6.3 pC/N, along c. The largest voltage coefficient g of a plate with electrodes on its faces, which is d over the free crystal's permittivity, both along its normal, is 117 mV m/N, along c. The largest shear coefficient of any cut is 9.2 pC/N in size, with the field along any direction 32° from c, and the shear in a plane that contains the field. The hydrostatic coefficient, which is the polarisation that an equal pressure on all sides gives, is 2.6 pC/N in size. For a field along the polar axis, in whichever sense gives the larger result, the least of the three principal strain coefficients is −4.4 pC/N."]}, "run_times": {"this_property": ["r²SCAN DFPT Γ-point phonons, permittivity and Born charges with their ground state (14 atoms, 75 k-points, further k-points of its own for the field's response): 16 s on 16 vCPUs (AMD EPYC).", "r²SCAN single point with Berry-phase polarisation, 5 runs (14 atoms, 75 k-points): 9 to 40 s each on 4 vCPUs (Intel Xeon), summing to 1.8 min.", "Together these used 11 vCPU-minutes."]}}